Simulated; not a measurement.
{"formula": "Sn2S3", "space_group": "Pnma", "property": "relaxed structure and ground state", "method": {"name": "revPBE", "program": "dft", "in_general": "The crystal is relaxed with density functional theory in a plane-wave PAW code, using revPBE, a GGA functional, with spin. DFT starts from a learned potential's guess (PET-MAD or PET-OMat) where that lies near the starting structure, and from the starting structure too where the guess goes far. A few collinear magnetic orders are tried wherever a moment survives, and the relaxation keeps the starting symmetry unless such an order lowers it. All this is at 0 K, for perfectly ordered crystals, without zero-point energy, spin–orbit coupling, a Hubbard U or long-range dispersion forces."}, "caution": "Some of these results are doubtful; see the notes after them.", "values": {"volume_Å3_per_atom": 38.46, "density_g_per_cm3": 2.88, "formation_energy_eV_per_atom": -0.368, "band_gap_eV": 1.52, "least_direct_gap_eV": 1.55, "magnetic_order": "none"}, "structure": {"cell": {"a": 10.732, "b": 3.778, "c": 18.973}, "sites": [["Sn", "4c", 0.1289, 0.25, 0.1485], ["Sn", "4c", 0.1241, 0.25, 0.5484], ["S", "4c", 0.0372, 0.25, 0.4205], ["S", "4c", 0.2158, 0.25, 1.0179], ["S", "4c", 0.2086, 0.25, 0.6768]], "relaxed_in": "revPBE", "starting_structure": "a measured one from the Crystallography Open Database", "before_relaxation": {"space_group": "Pnma", "cell": {"a": 8.878, "b": 3.751, "c": 14.02}, "sites": [["Sn", "4c", 0.0149, 0.25, 0.1694], ["Sn", "4c", 0.1649, 0.25, 0.552], ["S", "4c", 0.0195, 0.25, 0.3936], ["S", "4c", 0.1612, 0.25, 0.9952], ["S", "4c", 0.2863, 0.25, 0.7125]]}}, "measured": ["The calculation began from the structure of COD 9011236 (Kniep et al., Acta Crystallographica B, 1982, doi:10.1107/S0567740882007808)."], "notes_on_the_results": {"notes": ["Relaxed Sn₂S₃: space group Pnma, 20 atoms in the primitive cell, 38.46 Å³ per atom, 2.88 g/cm³", "Neighbours: Sn1 has 3 S (2 at 2.63 and 1 at 2.65 Å) [SnS₃ trigonal pyramid]. Sn2 has 6 S (2 at 2.60, 2 at 2.62 and 2 at 2.63 Å) [SnS₆ octahedron]. S1 has 3 Sn (1 at 2.60 and 2 at 2.63 Å). S2 has 3 Sn (2 at 2.62 and 1 at 2.65 Å). S3 has 3 Sn (1 at 2.60 and 2 at 2.63 Å). The shortest Sn–Sn distance is 3.75 Å.", "The strongest bonds, judged by their lengths, form chains, and the shortest contact between those is S–S at 5.05 Å.", "DFT ends in this structure from a learned potential's guess, which lay near the starting structure.", "Formation energy: −0.368 eV per atom, from grey Sn (space group Fd-3m) and orthorhombic S₈ (space group Fddd).", "Magnetism: no moments survive from a start with parallel spins.", "Band gap (revPBE): 1.52 eV, indirect, from Γ to the zone-boundary point k = (0.5, 0, 0). At their nearest, the two edges' k-points lie 0.29 Å⁻¹ apart. The least direct gap is 1.55 eV, at a point near k = (0.33, 0, 0). Here k is in the reciprocal axes of the conventional cell."], "on_the_method": {"caveats": ["Its layers, chains or molecules are all but unbound in this functional, so its volume probably depends on where the relaxation stopped."]}}, "run_times": {"this_calculation": ["revPBE single point (20 atoms, 20 k-points, spin-polarised): 36 s on 4 vCPUs (Intel Xeon).", "revPBE relaxation, 3 runs (20 atoms): from 8 s (24 k-points, 2 steps) to 24 s (42 k-points, 17 steps) on 16 vCPUs, summing to 41 s.", "revPBE single point with band energies (20 atoms, 12 k-points, bands at 46 k-points): 22 s on 16 vCPUs (Intel Xeon).", "revPBE single point with band energies (20 atoms, 12 k-points, bands at 21 k-points): 21 s on 4 vCPUs (Intel Xeon).", "Together these used 21 vCPU-minutes."]}}